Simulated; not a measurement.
{"formula": "Zr4IrGa", "space_group": "I422", "property": "plasma frequency and Fermi velocity", "method": {"name": "r²SCAN", "program": "The DFT code and BoltzTraP2 26.3.1", "known_error": "In our tests on 28 metals, its plasma frequencies missed the measured ones by 13% in the median and were mostly too high, most of all in the magnets Fe and FeSn, at 1.7 and 2.6 times the measured."}, "notes": ["BoltzTraP2 interpolated the bands from 163 irreducible k-points. The sums over the Fermi surface are at 300 K, without spin–orbit coupling. The plasma frequency is Drude's, unscreened. All electrons are taken to have one mean free path λ, which isn't calculated. Correlations that make electrons heavier are left out."], "caution": "The crystal's structure or ground state is in some doubt; see the notes after the results.", "structure": {"cell": {"a": 6.669, "c": 5.409}, "sites": [["Zr", "8j", 0.1602, 0.6602, 0.25], ["Ir", "2a", 0, 0, 0], ["Ga", "2b", 0, 0, 0.5]], "relaxed_in": "r²SCAN", "starting_structure": "a calculated one from the Alexandria database"}, "values": {"plasma_frequency_eV": 2.98, "rms_fermi_velocity_1e5_m_per_s": 3.15, "resistivity_times_mean_free_path_1e-16_ohm_m2": 18.8, "lowest_plasma_frequency_eV": 1.78, "highest_plasma_frequency_eV": 4.5, "resistivity_times_mean_free_path_along_best_axis_1e-16_ohm_m2": 8.71, "resistivity_times_mean_free_path_along_worst_axis_1e-16_ohm_m2": 44.6}, "ground_state": {"method": "r²SCAN", "program": "dft", "energy_above_hull_meV_per_atom": 53, "magnetic_order": "none"}, "notes_on_the_results": {"notes": ["The plasma frequency is 1.78 eV in the ab plane and 4.50 along c, with a root mean square of 2.98. On their own k-mesh, these sums have 0.69 states per eV and atom at the Fermi level.", "The resistivity times λ is 44.6 × 10⁻¹⁶ Ω m² in the ab plane and 8.71 along c, with a harmonic mean of 18.8.", "The remaining notes are on the crystal's structure and ground state.", "Another structure of this formula, one from Alexandria in space group P4/mcc, lies 11 meV per atom below the crystal."]}, "run_times": {"this_property": ["r²SCAN single point with band energies, 2 runs (6 atoms, 360 k-points): 21 s (bands at 75 k-points) and 30 s (bands at 163 k-points) on 4 vCPUs (Intel Xeon).", "r²SCAN single point with band energies (6 atoms, 360 k-points, bands at 320 k-points): 10 s on 16 vCPUs (AMD EPYC).", "BoltzTraP2, band interpolation and Boltzmann transport, 2 runs (6 atoms, 6 bands): 4 s (75 irreducible k-points) and 4 s (163 irreducible k-points) on 4 vCPUs (AMD EPYC).", "Together these used 6.6 vCPU-minutes."]}}